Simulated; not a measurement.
{"formula": "CuAuIn2Se4", "space_group": "I-42m", "property": "Seebeck coefficient against doping and temperature", "of": {"carriers": "electrons"}, "method": {"name": "Boltzmann equation at a constant relaxation time, on HSE06's bands with spin–orbit coupling, as our own script fitted them to its levels and r²SCAN's", "program": "The DFT code and BoltzTraP2 26.3.1", "known_error": "In our tests on five undoped semimetals at 300 K, it had the wrong sign in two, and missed the measured coefficients by 8 to 79 μV/K, while it gave another, Fe₂VAl, a false gap of about 1 eV. In later tests with the DFT code on ScAs and WSi₂, whose bands overlap by over 1 eV, it had the right signs, and missed their small coefficients by up to 7 μV/K. In our tests on 16 doped crystals with gaps under 1 eV in r²SCAN, it missed 66 measured coefficients by 20 μV/K in the median, and nine in ten by under 70."}, "notes": ["BoltzTraP2 interpolated the bands from 166 k-points that symmetry leaves distinct, and misses further points near the edges by about 3 meV.", "The undoped values hang on the gap, and the coefficient above all on the assumption that electrons and holes have the same relaxation time. At 300 K they hold only for a perfect crystal, since a real one's defects can outnumber so few carriers.", "Each mass is that of one parabolic band with as many electrons and the same conductivity or Seebeck coefficient. Those are of the electrons alone, and count the undoped crystal's own among them.", "The values without an axis are for grains of all orientations side by side.", "While one sign of carrier conducts, the coefficient depends on how the relaxation time changes with energy, and not on its length. The second set of values has scattering in proportion to the density of states, which in doped crystals missed measurements by more, nearly always falling short, and sometimes had the wrong sign.", "Doping only moves the Fermi level in the static crystal's bands, which is crude at 10²¹ per cm³. Phonon drag and polarons are left out, and whether the crystal can be so doped or so heated isn't calculated.", "The remaining notes are on the crystal's structure and ground state.", "r²SCAN+rVV10 puts Cu's and Ag's filled d levels too high, so such a compound's gap is typically 0.6 to 1.1 eV too narrow, and can close."], "caution": "Some of these results are doubtful; see the notes after them.", "structure": {"cell": {"a": 5.918, "c": 11.695}, "sites": [["Cu", "2a", 0, 0, 0], ["Au", "2b", 0, 0, 0.5], ["In", "4d", 0, 0.5, 0.25], ["Se", "8i", 0.2353, 0.2353, 0.1159]], "relaxed_in": "r²SCAN+rVV10", "starting_structure": "a calculated one from the Alexandria database"}, "values": {"net_doping_per_cm3": [1e+18, 1e+19, 1e+20, 1e+21], "seebeck_coefficient_microvolt_per_K": {"300 K": [-121, -44, null, null], "600 K": [-150, -87, null, null], "900 K": [-101, -116, null, null]}, "seebeck_coefficient_with_scattering_by_density_of_states_microvolt_per_K": {"300 K": [-78, -2, null, null], "600 K": [-110, -13, null, null], "900 K": [-84, -35, null, null]}, "seebeck_coefficient_by_axis_microvolt_per_K": {"a": {"300 K": [-120, -45, null, null], "600 K": [-148, -87, null, null], "900 K": [-97, -116, null, null]}, "c": {"300 K": [-123, -43, null, null], "600 K": [-153, -86, null, null], "900 K": [-109, -116, null, null]}}, "conductivity_over_relaxation_time_1e18_per_ohm_m_s": {"300 K": [0.5, 2.8, null, null], "600 K": [0.6, 2.7, null, null], "900 K": [1.3, 2.6, null, null]}, "conductivity_over_relaxation_time_by_axis_1e18_per_ohm_m_s": {"a": {"300 K": [0.49, 2.7, null, null], "600 K": [0.58, 2.6, null, null], "900 K": [1.3, 2.6, null, null]}, "c": {"300 K": [0.53, 2.9, null, null], "600 K": [0.64, 2.8, null, null], "900 K": [1.4, 2.8, null, null]}}, "undoped_seebeck_coefficient_microvolt_per_K": {"300 K": -293, "600 K": -134, "900 K": -89}, "undoped_seebeck_coefficient_with_scattering_by_density_of_states_microvolt_per_K": {"300 K": -352, "600 K": -149, "900 K": -91}, "undoped_seebeck_coefficient_by_axis_microvolt_per_K": {"a": {"300 K": -288, "600 K": -130, "900 K": -84}, "c": {"300 K": -303, "600 K": -143, "900 K": -99}}, "undoped_conductivity_over_relaxation_time_1e18_per_ohm_m_s": {"300 K": 0.022, "600 K": 0.41, "900 K": 1.2}, "undoped_conductivity_over_relaxation_time_by_axis_1e18_per_ohm_m_s": {"a": {"300 K": 0.022, "600 K": 0.4, "900 K": 1.2}, "c": {"300 K": 0.023, "600 K": 0.43, "900 K": 1.3}}, "undoped_carriers_of_each_sign_per_cm3": {"300 K": 3.9e+16, "600 K": 8.9e+17, "900 K": 3.6e+18}, "fermi_level_above_the_conduction_band_bottom_eV": {"300 K": [0.05, 0.24, null, null], "600 K": [0.04, 0.22, null, null], "900 K": [0.09, 0.2, null, null]}, "conductivity_mass_in_electron_masses": {"300 K": [0.056, 0.1, null, null], "600 K": [0.071, 0.11, null, null], "900 K": [0.096, 0.12, null, null]}, "seebeck_mass_in_electron_masses": {"300 K": [0.046, 0.069, null, null], "600 K": [0.051, 0.071, null, null], "900 K": [0.065, 0.077, null, null]}, "highest_power_factor_over_relaxation_time_1e10_W_per_m_K2_s": {"300 K": 0.78, "600 K": 2.1, "900 K": 4.4}, "doping_at_that_power_factor_per_cm3": {"300 K": 6e+17, "600 K": 2e+19, "900 K": 6e+19}, "seebeck_coefficient_at_that_power_factor_microvolt_per_K": {"300 K": -158, "600 K": -71, "900 K": -69}, "with_a_coefficient_of_at_least_100_microvolt_per_K": {"highest_power_factor_over_relaxation_time_1e10_W_per_m_K2_s": {"600 K": 1.9, "900 K": 4.1}, "doping_at_that_power_factor_per_cm3": {"600 K": 6e+18, "900 K": 2e+19}, "seebeck_coefficient_at_that_power_factor_microvolt_per_K": {"600 K": -101, "900 K": -100}}, "gap_of_these_bands_eV": 0.22}, "ground_state": {"method": "r²SCAN+rVV10", "program": "dft", "energy_above_hull_meV_per_atom": 55, "magnetic_order": "none"}, "notes_on_the_results": {"notes": ["The bands are r²SCAN's, corrected by a fit to HSE06's own levels at 62 k-points. Near the edges the fit misses a point that is left out of it by about 23 meV, on average.", "The bands have a gap of 0.22 eV, against a gap of 0.01 eV in r²SCAN with spin–orbit coupling. HSE06 was made self-consistent on a thin k-mesh, which can widen a narrow gap by about 0.05 eV.", "Within 0.3 eV of their bottom, the conduction bands have minima at Γ (one valley). Near the valence band's top the fit misses one of HSE06's own levels by 90 meV.", "If the real crystal has a gap, even HSE06 may leave it too narrow or closed, since the structure was relaxed without one, which can move the bonds that set it.", "The undoped crystal's own electrons and holes change the coefficient by 10 μV/K or more up to 10¹⁸ per cm³ at 600 K and up to 10¹⁹ at 900 K, and the second set's often at heavier doping and lower temperature too. Those values hang on the gap, and on giving electrons and holes the same relaxation time.", "A null Seebeck coefficient at one doping is where the Fermi level would lie over 0.5 eV beyond the gap, which wasn't calculated.", "The highest power factor is sought among the dopings of 10¹⁷ to 10²¹ per cm³ that give the coefficient the carriers' own sign, and leave the Fermi level within 0.5 eV of the gap. At 900 K it is still rising at one of those limits. At 600 and 900 K its coefficient is under 100 μV/K in size, so the carriers' own conduction of heat would leave a poor thermoelectric."]}, "run_times": {"this_property": ["r²SCAN single point, 2 runs (8 atoms): 14 s (75 k-points) and 29 s (432 k-points) on 4 vCPUs (Intel Xeon).", "r²SCAN single point with band energies, 2 runs (8 atoms, 245 k-points): 24 s (bands at 3 k-points) and 51 s (bands at 105 k-points) on 4 vCPUs (Intel Xeon).", "r²SCAN single point with band energies (8 atoms, 245 k-points, bands at 336 k-points): 27 s on 16 vCPUs (Intel Xeon).", "r²SCAN+SOC single point with band energies, 6 runs (8 atoms, 245 k-points): from 25 s (bands at 19 k-points) to 53 s (bands at 84 k-points) on 16 vCPUs (Intel Xeon), summing to 3.3 min.", "Gaussian-process model of a hybrid's correction to the bands, 5 runs: 2 s each on 4 vCPUs (AMD EPYC), summing to 10 s.", "HSE06+SOC single point with band energies, 4 runs (8 atoms, 16 k-points, light settings): from 3.0 min to 5.1 min (both of those: bands at 13 k-points) on 16 vCPUs (Intel Xeon), summing to 16 min.", "BoltzTraP2, band interpolation and Boltzmann transport (8 atoms, 8 bands, 166 irreducible k-points): 11 s on 4 vCPUs (AMD EPYC).", "BoltzTraP2, band interpolation and search for valleys (8 atoms, 8 bands, 166 irreducible k-points): 12 s on 4 vCPUs (AMD EPYC).", "Together these used 5.5 vCPU-hours."]}}